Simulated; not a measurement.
{"formula": "CaCo2PtSi2", "space_group": "Imma", "property": "optical response and colour of a metal", "method": {"name": "r²SCAN", "program": "dft", "known_error": "In our tests on 21 metals, its reflectance near 633 nm missed the measured one by 4 percentage points in the median, but by 19 to 28 in copper, TiN and AuAl₂, and in an earlier test by 38 in VN."}, "notes": ["The spectrum is that of independent particles, without local fields or spin–orbit coupling. The free electrons' damping isn't calculated, but taken as 0.1 eV. The transitions between bands are smeared by 0.1 eV, and their lifetimes, which would smooth peaks and dips, are left out.", "A reflectance is a flat surface's at normal incidence, and the colour is that of its mirror reflection in daylight. They and ε are means over polarisations. The film is free-standing and has that mean ε, and the sunlight is AM1.5G. The sphere is far smaller than the wavelength, and a value for a range is a mean over photon energy.", "The lowest plasmon is taken as the first energy at which ε₁ rises through zero with an ε₂ under 2, or under 5 if that zero is sharp. The strongest peak of energy loss can lie far higher. Over 8 eV ε₁ often grazes zero, so the plasmon can be many eV wide, and another zero could have counted. Its energy hasn't been tested against measurement.", "The remaining notes are on the crystal's structure and ground state.", "r²SCAN puts the magnetic metals Cr, Fe and Co too low in energy beside many of their compounds, so one that has been made can seem unstable, most of all where that element is among its competing phases."], "values": {"unscreened_plasma_energy_of_free_electrons_eV": 2.7, "least_unscreened_plasma_energy_over_polarisations_eV": 2.09, "polarisation_of_plasmon_and_onset": "along a", "lowest_plasmon_eV": 18.56, "interband_onset_eV": null, "reflectance_percent": {"450 nm": 45, "550 nm": 48, "633 nm": 50, "650 nm": 51}, "permittivity_at_633_nm": {"ε1": -0.8, "ε2": 19}, "interband_ε2": {"0.5 eV": 54, "0.75 eV": 43, "1 eV": 26, "1.25 eV": 24, "1.5 eV": 25, "2 eV": 18, "3 eV": 10, "5 eV": 6.9}, "plasmonic_quality_−ε1/ε2_at_633_nm": 0.04, "colour_CIELAB": {"L*": 75, "a*": 0, "b*": 3, "C*": 3}, "sunlight_absorbed_by_an_opaque_piece_percent": 47, "daylight_through_a_10_nm_film_percent": 28, "width_of_hyperbolic_range_eV": 0.0, "absorption_of_a_small_sphere_in_water_um2_per_um3": {"400 to 700 nm": 17, "700 to 1350 nm": 5.6}, "mean_interband_ε2_from_800_to_2500_nm": 33}, "structure": {"cell": {"a": 6.862, "b": 9.493, "c": 5.313}, "sites": [["Ca", "4e", 0, 0.25, 0.7252], ["Co", "8f", 0.2818, 0, 0], ["Pt", "4c", 0.25, 0.25, 0.25], ["Si", "8h", 0, 0.0632, 0.2013]], "relaxed_in": "r²SCAN", "starting_structure": "a calculated one, made by putting other elements into a structure from the Materials Project or the Crystallography Open Database and relaxing it with the learned potential PET-OMat"}, "ground_state": {"method": "r²SCAN", "program": "dft", "energy_above_hull_meV_per_atom": 23, "magnetic_order": "none"}, "notes_on_the_results": {"notes": ["The free electrons' plasma energy is 2.70 eV (3.4 along a, 2.4 along b and 2.1 along c). The plasmon is given for light polarised along a, where the crystal conducts best. That polarisation's ε₁ first rises through zero at 1.05 eV, but with an ε₂ of 23 that is too damped to count as a plasmon. The lowest zero that is sharp, or has little loss, is the plasmon at 18.56 eV.", "For light polarised along a, the ε₂ of the transitions between bands is already over 1 at 0.3 eV, the lowest energy that is looked at, so no onset is given. A clear window, in which it stays under 1 just above the plasmon, is looked for only where the plasmon lies under 5 eV.", "At 633 nm, by axis, ε is −7.2 + 30i along a, 0.25 + 10i along b and 4.5 + 15i along c. Depending on the polarisation, it reflects 65% along a, 42% along b and 44% along c, a contrast of 22 points by the unrounded values.", "The absorption of a small sphere of it in water has no strong, clear peak between 0.5 and 5 eV, but rises to 52 μm² per μm³ by 5 eV. The sphere's plasmon needs ε₁ near −3.5 and a small ε₂.", "From 1.17 eV to 5.56 eV, ε₁ is negative for one polarisation and positive for another, and that is the widest of several such stretches. But to count as hyperbolic it has to be larger in size than ε₂ in both, and no such range is 0.05 eV wide. Within that stretch it comes nearest at 2.92 eV, where ε is −4.9 + 12i along a, 2.7 + 9.3i along b and 3.5 + 8.5i along c."]}, "run_times": {"this_property": ["r²SCAN single point with independent-particle optics (12 atoms, 384 k-points, 165 bands, k·p interpolation between the k-points): 4.7 min on 4 vCPUs (AMD EPYC)."]}}